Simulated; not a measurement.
{"series": "A molecule parts over two of the surface's atoms (the proton's relay: none; the surface: fluorinated anatase TiO₂(101), with 5.2 terminal F and 5.2 bridging F per nm²; the site: 2; the cation's halogens: F; the atoms to which its halves are drawn: Ti and O)", "what_changes": "the etchant", "about": "These values are gathered from the members' own records, and the series may have further members that aren't given here. A pair of members is compared in the methods that have both. The methods disagree on it if two put it in opposite orders, each by more than any stated margin, and it's otherwise too close to tell if one is within that margin. Signs are counted likewise. A percentage is null where the mean size is within the margin. Agreement between methods doesn't show that they're right.", "quantities": [{"quantity": "the barrier from the lowest earlier minimum on the surface to the saddle, in eV", "methods_and_checks": ["Plane-wave PAW DFT on slabs in VASP 6.6.1, with no zero-point terms. A learned potential proposed the structures, r²SCAN+rVV10 converged them, and any other method is a single point on those. This sort of step hasn't been checked against measurements. Where 17 saddles from the same search were set against experiments, mostly for small molecules on silicon and metals, r²SCAN+rVV10's energy from the gas was off by 0.38 eV on average (70% of their mean size), and too low in 16. These checks, and any counts of repeated searches, are from calculations in our DFT code, another code. The quickest 26 of 28 steps that were searched afresh in both codes had the same sort of outcome, though in one a search found only a part of the path. Their r²SCAN+rVV10 barriers and other energies differed by a mean 0.018 eV (under 2%), and by at most 0.05 eV but for two reaction energies (0.13 and 0.28 eV), whose searches probably found different products. The other 2 weren't compared. RPBE has no dispersion term, so can put a state that dispersion binds, as it does a large adsorbed molecule, far too high. The methods' agreement is therefore also counted without it."], "members": [{"member": "HCl", "note": "Its own record lists a doubt. In its path's product the new halogen lies nearer to a second cation, Ti139.", "r²SCAN+rVV10": 1.97, "HSE06-D3(BJ)": 2.24, "rev-vdW-DF2": 1.96, "RPBE": 2.45}, {"member": "HF", "note": "In its path's product the new halogen lies nearer to a second cation, Ti139. ", "r²SCAN+rVV10": 1.61, "HSE06-D3(BJ)": 1.85, "rev-vdW-DF2": 1.69, "RPBE": 2.1}], "agreement": {"margin": 0.03, "all methods but RPBE": {"on_each_member's_sign": {"agree": 2, "disagree": 0}, "on_each_pair's_order": {"agree": 1, "disagree": 0}}, "all methods": {"on_each_member's_sign": {"agree": 2, "disagree": 0}, "on_each_pair's_order": {"agree": 1, "disagree": 0}}, "HSE06-D3(BJ) against r²SCAN+rVV10": {"on_each_member's_sign": {"agree": 2, "disagree": 0}, "on_each_pair's_order": {"agree": 1, "disagree": 0}, "mean_difference": 0.255, "mean_absolute_difference_as_percent_of_the_mean_size": 14.2, "mean_absolute_difference_in_changes_between_members_as_percent_of_their_mean_size": 8.3}, "rev-vdW-DF2 against r²SCAN+rVV10": {"on_each_member's_sign": {"agree": 2, "disagree": 0}, "on_each_pair's_order": {"agree": 1, "disagree": 0}, "mean_difference": 0.035, "mean_absolute_difference_as_percent_of_the_mean_size": 2.5, "mean_absolute_difference_in_changes_between_members_as_percent_of_their_mean_size": 25.0}, "RPBE against r²SCAN+rVV10": {"on_each_member's_sign": {"agree": 2, "disagree": 0}, "on_each_pair's_order": {"agree": 1, "disagree": 0}, "mean_difference": 0.485, "mean_absolute_difference_as_percent_of_the_mean_size": 27.1, "mean_absolute_difference_in_changes_between_members_as_percent_of_their_mean_size": 2.8}}}, {"quantity": "the largest rise on the whole way from the reactants to the products, any desorption included, in eV", "methods_and_checks": ["Plane-wave PAW DFT on slabs in VASP 6.6.1, with no zero-point terms. A learned potential proposed the structures, r²SCAN+rVV10 converged them, and any other method is a single point on those. This sort of step hasn't been checked against measurements. Where 17 saddles from the same search were set against experiments, mostly for small molecules on silicon and metals, r²SCAN+rVV10's energy from the gas was off by 0.38 eV on average (70% of their mean size), and too low in 16. These checks, and any counts of repeated searches, are from calculations in our DFT code, another code. The quickest 26 of 28 steps that were searched afresh in both codes had the same sort of outcome, though in one a search found only a part of the path. Their r²SCAN+rVV10 barriers and other energies differed by a mean 0.018 eV (under 2%), and by at most 0.05 eV but for two reaction energies (0.13 and 0.28 eV), whose searches probably found different products. The other 2 weren't compared. RPBE has no dispersion term, so can put a state that dispersion binds, as it does a large adsorbed molecule, far too high. The methods' agreement is therefore also counted without it."], "members": [{"member": "HCl", "note": "Its own record lists a doubt. In its path's product the new halogen lies nearer to a second cation, Ti139.", "r²SCAN+rVV10": 1.97, "HSE06-D3(BJ)": 2.24, "rev-vdW-DF2": 1.96, "RPBE": 2.53}, {"member": "HF", "note": "In its path's product the new halogen lies nearer to a second cation, Ti139. ", "r²SCAN+rVV10": 1.61, "HSE06-D3(BJ)": 1.85, "rev-vdW-DF2": 1.69, "RPBE": 2.1}], "agreement": {"margin": 0.03, "all methods but RPBE": {"on_each_member's_sign": {"agree": 2, "disagree": 0}, "on_each_pair's_order": {"agree": 1, "disagree": 0}}, "all methods": {"on_each_member's_sign": {"agree": 2, "disagree": 0}, "on_each_pair's_order": {"agree": 1, "disagree": 0}}, "HSE06-D3(BJ) against r²SCAN+rVV10": {"on_each_member's_sign": {"agree": 2, "disagree": 0}, "on_each_pair's_order": {"agree": 1, "disagree": 0}, "mean_difference": 0.255, "mean_absolute_difference_as_percent_of_the_mean_size": 14.2, "mean_absolute_difference_in_changes_between_members_as_percent_of_their_mean_size": 8.3}, "rev-vdW-DF2 against r²SCAN+rVV10": {"on_each_member's_sign": {"agree": 2, "disagree": 0}, "on_each_pair's_order": {"agree": 1, "disagree": 0}, "mean_difference": 0.035, "mean_absolute_difference_as_percent_of_the_mean_size": 2.5, "mean_absolute_difference_in_changes_between_members_as_percent_of_their_mean_size": 25.0}, "RPBE against r²SCAN+rVV10": {"on_each_member's_sign": {"agree": 2, "disagree": 0}, "on_each_pair's_order": {"agree": 1, "disagree": 0}, "mean_difference": 0.525, "mean_absolute_difference_as_percent_of_the_mean_size": 29.3, "mean_absolute_difference_in_changes_between_members_as_percent_of_their_mean_size": 19.4}}}, {"quantity": "the saddle's energy from the gas, in eV", "methods_and_checks": ["Plane-wave PAW DFT on slabs in VASP 6.6.1, with no zero-point terms. A learned potential proposed the structures, r²SCAN+rVV10 converged them, and any other method is a single point on those. This sort of step hasn't been checked against measurements. Where 17 saddles from the same search were set against experiments, mostly for small molecules on silicon and metals, r²SCAN+rVV10's energy from the gas was off by 0.38 eV on average (70% of their mean size), and too low in 16. These checks, and any counts of repeated searches, are from calculations in our DFT code, another code. The quickest 26 of 28 steps that were searched afresh in both codes had the same sort of outcome, though in one a search found only a part of the path. Their r²SCAN+rVV10 barriers and other energies differed by a mean 0.018 eV (under 2%), and by at most 0.05 eV but for two reaction energies (0.13 and 0.28 eV), whose searches probably found different products. The other 2 weren't compared. RPBE has no dispersion term, so can put a state that dispersion binds, as it does a large adsorbed molecule, far too high. The methods' agreement is therefore also counted without it."], "members": [{"member": "HCl", "note": "Its own record lists a doubt. In its path's product the new halogen lies nearer to a second cation, Ti139.", "r²SCAN+rVV10": 1.76, "HSE06-D3(BJ)": 2.01, "rev-vdW-DF2": 1.78, "RPBE": 2.53}, {"member": "HF", "note": "In its path's product the new halogen lies nearer to a second cation, Ti139. ", "r²SCAN+rVV10": 1.34, "HSE06-D3(BJ)": 1.65, "rev-vdW-DF2": 1.49, "RPBE": 2.11}], "agreement": {"margin": 0.03, "all methods but RPBE": {"on_each_member's_sign": {"agree": 2, "disagree": 0}, "on_each_pair's_order": {"agree": 1, "disagree": 0}}, "all methods": {"on_each_member's_sign": {"agree": 2, "disagree": 0}, "on_each_pair's_order": {"agree": 1, "disagree": 0}}, "HSE06-D3(BJ) against r²SCAN+rVV10": {"on_each_member's_sign": {"agree": 2, "disagree": 0}, "on_each_pair's_order": {"agree": 1, "disagree": 0}, "mean_difference": 0.28, "mean_absolute_difference_as_percent_of_the_mean_size": 18.1, "mean_absolute_difference_in_changes_between_members_as_percent_of_their_mean_size": 14.3}, "rev-vdW-DF2 against r²SCAN+rVV10": {"on_each_member's_sign": {"agree": 2, "disagree": 0}, "on_each_pair's_order": {"agree": 1, "disagree": 0}, "mean_difference": 0.085, "mean_absolute_difference_as_percent_of_the_mean_size": 5.5, "mean_absolute_difference_in_changes_between_members_as_percent_of_their_mean_size": 31.0}, "RPBE against r²SCAN+rVV10": {"on_each_member's_sign": {"agree": 2, "disagree": 0}, "on_each_pair's_order": {"agree": 1, "disagree": 0}, "mean_difference": 0.77, "mean_absolute_difference_as_percent_of_the_mean_size": 49.7, "mean_absolute_difference_in_changes_between_members_as_percent_of_their_mean_size": 0.0}}}, {"quantity": "the adsorption energy, in eV", "methods_and_checks": ["Plane-wave PAW DFT on slabs in VASP 6.6.1, with no zero-point terms. A learned potential proposed the structures, r²SCAN+rVV10 converged them, and any other method is a single point on those. This sort of step hasn't been checked against measurements. Where 17 saddles from the same search were set against experiments, mostly for small molecules on silicon and metals, r²SCAN+rVV10's energy from the gas was off by 0.38 eV on average (70% of their mean size), and too low in 16. These checks, and any counts of repeated searches, are from calculations in our DFT code, another code. The quickest 26 of 28 steps that were searched afresh in both codes had the same sort of outcome, though in one a search found only a part of the path. Their r²SCAN+rVV10 barriers and other energies differed by a mean 0.018 eV (under 2%), and by at most 0.05 eV but for two reaction energies (0.13 and 0.28 eV), whose searches probably found different products. The other 2 weren't compared. RPBE has no dispersion term, so can put a state that dispersion binds, as it does a large adsorbed molecule, far too high. The methods' agreement is therefore also counted without it."], "members": [{"member": "HCl", "note": "Its own record lists a doubt. In its path's product the new halogen lies nearer to a second cation, Ti139.", "r²SCAN+rVV10": -0.22, "HSE06-D3(BJ)": -0.24, "rev-vdW-DF2": -0.18, "RPBE": 0.08}, {"member": "HF", "note": "In its path's product the new halogen lies nearer to a second cation, Ti139.", "r²SCAN+rVV10": -0.26, "HSE06-D3(BJ)": -0.21, "rev-vdW-DF2": -0.2, "RPBE": 0.01}], "agreement": {"margin": 0.03, "all methods but RPBE": {"on_each_member's_sign": {"agree": 2, "disagree": 0}, "on_each_pair's_order": {"agree": 0, "disagree": 0, "too_close_to_tell": 1}}, "all methods": {"on_each_member's_sign": {"agree": 0, "disagree": 1, "too_close_to_tell": 1}, "on_each_pair's_order": {"agree": 0, "disagree": 0, "too_close_to_tell": 1}}, "HSE06-D3(BJ) against r²SCAN+rVV10": {"on_each_member's_sign": {"agree": 2, "disagree": 0}, "on_each_pair's_order": {"agree": 0, "disagree": 0, "too_close_to_tell": 1}, "mean_difference": 0.015, "mean_absolute_difference_as_percent_of_the_mean_size": 14.6, "mean_absolute_difference_in_changes_between_members_as_percent_of_their_mean_size": 175.0}, "rev-vdW-DF2 against r²SCAN+rVV10": {"on_each_member's_sign": {"agree": 2, "disagree": 0}, "on_each_pair's_order": {"agree": 0, "disagree": 0, "too_close_to_tell": 1}, "mean_difference": 0.05, "mean_absolute_difference_as_percent_of_the_mean_size": 20.8, "mean_absolute_difference_in_changes_between_members_as_percent_of_their_mean_size": 50.0}, "RPBE against r²SCAN+rVV10": {"on_each_member's_sign": {"agree": 0, "disagree": 1, "too_close_to_tell": 1}, "on_each_pair's_order": {"agree": 1, "disagree": 0}, "mean_difference": 0.285, "mean_absolute_difference_as_percent_of_the_mean_size": 118.8, "mean_absolute_difference_in_changes_between_members_as_percent_of_their_mean_size": 75.0}}}, {"quantity": "the reaction energy, in eV", "methods_and_checks": ["Plane-wave PAW DFT on slabs in VASP 6.6.1, with no zero-point terms. A learned potential proposed the structures, r²SCAN+rVV10 converged them, and any other method is a single point on those. This sort of step hasn't been checked against measurements. Where 17 saddles from the same search were set against experiments, mostly for small molecules on silicon and metals, r²SCAN+rVV10's energy from the gas was off by 0.38 eV on average (70% of their mean size), and too low in 16. These checks, and any counts of repeated searches, are from calculations in our DFT code, another code. The quickest 26 of 28 steps that were searched afresh in both codes had the same sort of outcome, though in one a search found only a part of the path. Their r²SCAN+rVV10 barriers and other energies differed by a mean 0.018 eV (under 2%), and by at most 0.05 eV but for two reaction energies (0.13 and 0.28 eV), whose searches probably found different products. The other 2 weren't compared. RPBE has no dispersion term, so can put a state that dispersion binds, as it does a large adsorbed molecule, far too high. The methods' agreement is therefore also counted without it."], "members": [{"member": "HCl", "note": "Its own record lists a doubt. In its path's product the new halogen lies nearer to a second cation, Ti139. Its path ends as *TiF–Cl + H (on 1 O), where Cl157 is shared with Ti139.", "r²SCAN+rVV10": 1.03, "HSE06-D3(BJ)": 1.18, "rev-vdW-DF2": 1.16, "RPBE": 2.05}, {"member": "HF", "note": "Its path ends as *TiF–F + H (on 1 O), where F157 is shared with Ti139. It's to the lowest product found, which is at another bond or site than the path. The path's own is +0.39 eV in r²SCAN+rVV10. In the lowest product H158 lies 1.8 Å under Ti140, where it may not get directly from the gas. ", "r²SCAN+rVV10": 0.28, "HSE06-D3(BJ)": 0.64, "rev-vdW-DF2": 0.46, "RPBE": 1.14}], "agreement": {"margin": 0.03, "all methods but RPBE": {"on_each_member's_sign": {"agree": 2, "disagree": 0}, "on_each_pair's_order": {"agree": 1, "disagree": 0}}, "all methods": {"on_each_member's_sign": {"agree": 2, "disagree": 0}, "on_each_pair's_order": {"agree": 1, "disagree": 0}}, "HSE06-D3(BJ) against r²SCAN+rVV10": {"on_each_member's_sign": {"agree": 2, "disagree": 0}, "on_each_pair's_order": {"agree": 1, "disagree": 0}, "mean_difference": 0.255, "mean_absolute_difference_as_percent_of_the_mean_size": 38.9, "mean_absolute_difference_in_changes_between_members_as_percent_of_their_mean_size": 28.0}, "rev-vdW-DF2 against r²SCAN+rVV10": {"on_each_member's_sign": {"agree": 2, "disagree": 0}, "on_each_pair's_order": {"agree": 1, "disagree": 0}, "mean_difference": 0.155, "mean_absolute_difference_as_percent_of_the_mean_size": 23.7, "mean_absolute_difference_in_changes_between_members_as_percent_of_their_mean_size": 6.7}, "RPBE against r²SCAN+rVV10": {"on_each_member's_sign": {"agree": 2, "disagree": 0}, "on_each_pair's_order": {"agree": 1, "disagree": 0}, "mean_difference": 0.94, "mean_absolute_difference_as_percent_of_the_mean_size": 143.5, "mean_absolute_difference_in_changes_between_members_as_percent_of_their_mean_size": 21.3}}}]}